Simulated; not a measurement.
{"material": "amorphous SiO₂/largely crystalline HfO₂ with an oxide layer of 75% Sn and 25% W", "family": "dipole layers between amorphous silica and largely crystalline hafnia", "design": {"dopant": "Sn", "codopant": "W", "share": 25}, "added_cations_1e14_per_cm2": {"Sn": 5.44, "W": 1.81}, "method": "Learned potentials made this structure. NEP89 quenched the two films, and PET-MAD relaxed them, and then, with every mass set to 25 u, melted the middle of the stack at 5000 K, held it at 3200 K for 4.5 ps, cooled it to 1400 K in 9 ps and then to 100 K, and relaxed it. r²SCAN at 500 eV (PAW, Γ point, dipole correction) then relaxed it for up to 12 steps, towards 0.12 eV/Å. Atoms tagged 0 stayed where the potentials put them, and those tagged 2 moved as one body. The undoped stacks' and crystalline oxides' values were calculated beforehand in the DFT code, with the same PAW files. A threshold shift is the vacuum step of a blank, which is the same stack with a layer of HfO₂, less this stack's.", "check_against_measurements": "This method missed its check: for six elements, differences between mean shifts were 0.32 V off, where 0.25 was allowed and predicting no change gives 0.44. That supports a large change's direction, and not its size. The other quantities are unchecked. No measured shift was compared for Sn. No measured shift was compared for W.", "limits": "There is no silicon channel, gate metal or fixed charge, and the layer was put at the interface by hand. The potentials have no explicit long-range electrostatics. PET-MAD's energies favour large dipoles more than r²SCAN's do, so it probably exaggerates differences between layers. The slab's free faces can set its gap. The melt's height is fixed by an assumed volume for each oxide, which the added thickness mostly repeats.", "note": "This is one small glass. Its step scatters from glass to glass by 0.6 to 1.2 V, depending on the layer, so only the mean of many is a prediction. A state's shares are as the DFT code divides it among the atoms, and another division would give other shares.", "zero_of_the_shifts": "The blank only adds HfO₂ to HfO₂, which should shift nothing, yet its vacuum step lies 0.26 ± 0.05 V from that of the stack with no layer, for an unknown cause. So the zero of these shifts is unsure by about that much, and those from the blank were mostly more negative than the measured ones. This layer's mean shift is negative from the blank and positive from the stack with no layer, so the calculation doesn't show which way it moves a threshold.", "threshold_shift_of_all_cells_V": {"mean": -0.111, "standard_error": 0.076, "cells": 116, "mean_from_the_stack_with_no_layer": 0.153}, "r2SCAN": {"vacuum_step_hafnia_less_silica_eV": -1.312, "slab_gap_eV": 2.621, "highest_filled_state_shares": {"O": 0.97, "Si": 0.02, "Hf": 0.0, "Sn": 0.01, "W": 0.0}, "lowest_empty_state_shares": {"O": 0.53, "Si": 0.01, "Hf": 0.03, "Sn": 0.32, "W": 0.11}, "threshold_shift_V": -0.07, "largest_force_left_eV_per_angstrom": 0.134, "dopants": {"Sn": {"effective_coordination_number": 4.78, "oxygen_bond_angstrom": 2.016, "share_of_its_oxygens_on_Si": 0.44, "share_of_its_oxygens_on_Hf": 0.44}, "W": {"effective_coordination_number": 4.84, "oxygen_bond_angstrom": 1.85, "share_of_its_oxygens_on_Si": 0.0, "share_of_its_oxygens_on_Hf": 0.8}}, "Si_O_Si_bridges": 42, "oxygens_on_one_Si": 12, "O_O_bonds": 0}, "structure_from_the_learned_potentials": {"cell_angstrom": [10.5, 10.5, 30.0], "elements": "O O O O O O O O Si O Si O O O Si O Si O O Si O Si O O Si Si Si O O O Si O O O Si O Si O O O Si O O O O O O O O Si Si Si Si O Si O O O O Si O O Si O Si O Si O O O Si Si Hf O O Hf Hf O O O O Hf O O O O O Hf O Hf O O O O Hf O O Hf O Hf O Hf O O O O O O Hf O O O O Hf Hf Hf O Hf O O Hf O O O Hf O Hf O O O Hf Hf O O Hf O Hf O O O Hf O Hf O O O O O Sn O O O O Sn W W O O O O O O Sn O Sn O Sn Sn O O", "tags": "00101010110110110010100000011110010101010110100010100010111100111010101121212222121221211112112121121212221122221211212211212212212211211112121111111111111111111111111111", "positions_angstrom": [[5.346, 7.885, 5.704], [6.791, 5.822, 6.104], [8.244, 10.304, 10.476], [0.037, 2.566, 6.92], [5.597, 6.458, 11.58], [3.437, 4.273, 8.339], [1.52, 4.906, 13.839], [1.665, 0.792, 5.952], [4.282, 7.432, 11.638], [6.946, 2.149, 10.039], [1.586, 2.216, 6.714], [7.246, 4.996, 10.069], [9.704, 10.4, 12.976], [2.336, 8.826, 7.45], [8.137, 1.167, 9.57], [1.6, 3.223, 10.071], [7.77, 0.373, 6.552], [4.191, 5.452, 6.08], [5.558, 3.716, 11.641], [1.474, 7.513, 7.926], [4.074, 10.412, 14.704], [8.383, 5.905, 6.374], [7.542, 0.557, 8.148], [5.347, 9.317, 7.9], [9.937, 8.491, 6.164], [5.214, 8.133, 9.015], [2.143, 9.734, 6.089], [0.225, 6.191, 11.961], [3.118, 6.449, 12.176], [4.065, 8.051, 10.135], [0.669, 0.542, 13.106], [5.153, 6.782, 8.099], [8.458, 3.424, 8.239], [1.054, 1.215, 11.654], [2.932, 2.97, 9.154], [4.26, 8.724, 12.643], [5.375, 6.476, 6.502], [1.352, 0.609, 21.001], [8.534, 5.994, 7.999], [1.845, 9.901, 13.353], [9.028, 3.075, 6.741], [7.459, 8.792, 12.27], [9.911, 5.162, 9.842], [8.937, 9.77, 6.253], [9.206, 7.736, 10.443], [9.098, 7.178, 5.627], [3.725, 9.862, 5.648], [1.899, 6.135, 7.147], [9.613, 1.879, 9.937], [8.52, 4.809, 9.109], [7.9, 8.689, 10.712], [2.922, 4.879, 6.908], [5.168, 9.394, 6.272], [10.449, 7.977, 7.618], [3.72, 0.38, 16.241], [0.84, 8.941, 5.385], [6.678, 8.242, 9.749], [10.366, 3.523, 11.962], [1.777, 5.362, 18.791], [0.388, 2.435, 10.844], [6.382, 10.398, 5.838], [2.355, 1.893, 8.1], [10.407, 6.623, 10.41], [4.195, 2.295, 10.016], [5.588, 2.212, 10.958], [8.192, 1.866, 6.044], [3.282, 9.307, 13.825], [2.261, 3.598, 6.116], [1.222, 7.13, 9.536], [8.988, 4.465, 5.889], [0.211, 4.827, 12.841], [6.442, 5.07, 11.484], [3.784, 2.373, 24.19], [3.735, 0.307, 20.152], [2.495, 4.126, 24.56], [2.322, 9.326, 20.433], [1.118, 4.124, 23.09], [10.496, 9.375, 22.794], [7.776, 5.868, 22.6], [7.77, 9.37, 22.599], [6.905, 6.131, 18.695], [3.78, 9.373, 24.191], [2.84, 9.653, 16.865], [5.249, 5.874, 22.792], [4.934, 7.623, 24.611], [0.313, 3.929, 16.775], [2.522, 9.373, 22.608], [0.119, 4.15, 19.144], [6.552, 7.609, 20.922], [8.042, 2.475, 20.477], [8.508, 7.984, 17.004], [7.74, 7.622, 24.552], [0.754, 1.729, 14.223], [7.526, 5.082, 12.676], [1.117, 7.626, 23.092], [4.821, 7.176, 17.104], [2.489, 0.623, 24.562], [7.819, 9.51, 20.459], [6.526, 4.239, 20.854], [3.786, 5.873, 24.188], [1.555, 7.504, 20.993], [6.369, 4.124, 23.085], [9.597, 5.924, 18.845], [10.181, 7.626, 24.615], [4.936, 4.123, 24.613], [2.492, 7.626, 24.564], [9.843, 7.194, 14.775], [1.306, 4.076, 20.928], [9.029, 9.373, 24.183], [2.526, 5.877, 22.607], [10.498, 2.375, 22.794], [5.245, 9.375, 22.795], [9.114, 0.717, 20.682], [9.031, 2.374, 24.184], [9.939, 7.971, 18.549], [2.801, 7.716, 17.053], [4.932, 0.624, 24.615], [5.373, 0.773, 19.06], [7.739, 0.626, 24.548], [10.179, 0.624, 24.612], [8.078, 5.994, 20.369], [6.567, 0.71, 20.907], [7.742, 4.126, 24.561], [3.381, 8.019, 19.143], [6.362, 0.625, 23.083], [7.772, 2.382, 22.6], [2.622, 5.781, 20.463], [0.001, 5.876, 22.799], [10.183, 4.122, 24.614], [9.061, 7.801, 20.436], [1.115, 0.624, 23.09], [9.03, 5.872, 24.186], [8.863, 9.723, 18.719], [0.738, 7.32, 17.079], [6.365, 7.625, 23.082], [9.106, 4.233, 20.674], [5.869, 5.532, 16.262], [9.266, 2.539, 18.85], [6.9, 6.972, 15.074], [2.524, 2.371, 22.608], [5.475, 7.514, 19.054], [5.246, 2.375, 22.794], [2.58, 2.205, 20.455], [4.577, 5.849, 19.85], [2.469, 5.869, 15.987], [1.279, 2.27, 18.939], [7.8, 9.672, 14.76], [5.878, 1.015, 12.028], [7.901, 3.802, 14.094], [9.718, 4.68, 14.18], [4.838, 5.143, 14.666], [6.5, 2.56, 19.086], [4.091, 2.46, 19.045], [7.685, 0.206, 12.903], [5.155, 3.98, 19.477], [8.294, 8.032, 15.262], [7.938, 1.921, 13.847], [10.456, 0.682, 16.963], [7.363, 4.312, 15.874], [3.802, 3.919, 20.829], [6.228, 9.396, 19.072], [5.016, 4.425, 17.742], [10.282, 0.732, 18.942], [0.872, 9.396, 19.06], [3.194, 6.008, 14.097], [3.034, 7.966, 14.783], [0.469, 5.673, 15.765], [0.975, 2.082, 16.136], [2.899, 1.778, 16.269], [5.049, 0.543, 17.135]]}, "structure_after_r2SCAN": {"cell_angstrom": [10.5, 10.5, 30.0], "elements": "O O O O O O O O Si O Si O O O Si O Si O O Si O Si O O Si Si Si O O O Si O O O Si O Si O O O Si O O O O O O O O Si Si Si Si O Si O O O O Si O O Si O Si O Si O O O Si Si Hf O O Hf Hf O O O O Hf O O O O O Hf O Hf O O O O Hf O O Hf O Hf O Hf O O O O O O Hf O O O O Hf Hf Hf O Hf O O Hf O O O Hf O Hf O O O Hf Hf O O Hf O Hf O O O Hf O Hf O O O O O Sn O O O O Sn W W O O O O O O Sn O Sn O Sn Sn O O", "tags": "00101010110110110010100000011110010101010110100010100010111100111010101121212222121221211112112121121212221122221211212211212212212211211112121111111111111111111111111111", "positions_angstrom": [[5.346, 7.885, 5.704], [6.791, 5.822, 6.104], [8.071, 10.266, 10.555], [0.037, 2.566, 6.92], [5.441, 6.442, 11.479], [3.437, 4.273, 8.339], [1.707, 4.312, 13.19], [1.665, 0.792, 5.952], [4.136, 7.434, 11.54], [6.953, 2.128, 10.078], [1.586, 2.216, 6.714], [7.23, 5.002, 10.049], [9.459, 10.379, 12.865], [2.336, 8.826, 7.45], [8.092, 1.095, 9.577], [1.569, 3.17, 10.05], [7.77, 0.373, 6.552], [4.191, 5.452, 6.08], [5.57, 3.719, 11.636], [1.474, 7.513, 7.926], [3.629, 10.464, 14.458], [8.383, 5.905, 6.374], [7.542, 0.557, 8.148], [5.347, 9.317, 7.9], [9.937, 8.491, 6.164], [5.214, 8.133, 9.015], [2.143, 9.734, 6.089], [0.218, 6.08, 11.937], [2.94, 6.482, 12.004], [3.994, 8.086, 10.044], [0.455, 0.454, 12.964], [5.153, 6.782, 8.099], [8.458, 3.424, 8.239], [0.93, 1.102, 11.535], [2.932, 2.97, 9.154], [4.098, 8.747, 12.512], [5.375, 6.476, 6.502], [0.532, 0.551, 20.65], [8.534, 5.994, 7.999], [1.522, 9.712, 13.138], [9.028, 3.075, 6.741], [7.422, 8.689, 12.379], [9.923, 5.174, 9.796], [8.937, 9.77, 6.253], [9.199, 7.726, 10.504], [9.098, 7.178, 5.627], [3.725, 9.862, 5.648], [1.899, 6.135, 7.147], [9.608, 1.707, 9.768], [8.52, 4.809, 9.109], [7.862, 8.619, 10.803], [2.922, 4.879, 6.908], [5.168, 9.394, 6.272], [10.449, 7.977, 7.618], [3.141, 0.407, 15.951], [0.84, 8.941, 5.385], [6.648, 8.206, 9.81], [10.109, 3.393, 11.726], [0.993, 5.259, 18.444], [0.32, 2.328, 10.707], [6.382, 10.398, 5.838], [2.355, 1.893, 8.1], [10.413, 6.613, 10.416], [4.189, 2.31, 10.005], [5.56, 2.23, 10.943], [8.192, 1.866, 6.044], [2.997, 9.234, 13.618], [2.261, 3.598, 6.116], [1.21, 7.145, 9.538], [8.988, 4.465, 5.889], [0.249, 4.588, 12.612], [6.372, 5.118, 11.426], [2.959, 2.289, 23.843], [2.921, 0.273, 19.87], [1.67, 4.042, 24.213], [1.51, 9.264, 20.084], [0.293, 4.041, 22.743], [9.671, 9.291, 22.447], [6.951, 5.784, 22.253], [6.945, 9.286, 22.252], [6.193, 6.21, 18.288], [2.956, 9.289, 23.844], [2.16, 9.685, 16.446], [4.424, 5.79, 22.445], [4.11, 7.539, 24.264], [-0.398, 3.886, 16.546], [1.697, 9.289, 22.261], [-0.687, 4.078, 18.786], [5.756, 7.492, 20.591], [7.255, 2.397, 20.152], [7.882, 7.905, 16.542], [6.915, 7.538, 24.205], [0.523, 1.636, 14.062], [7.426, 5.257, 12.637], [0.292, 7.542, 22.745], [4.147, 7.124, 16.816], [1.664, 0.539, 24.215], [7.047, 9.441, 20.124], [5.717, 4.206, 20.48], [2.961, 5.789, 23.841], [0.773, 7.425, 20.614], [5.544, 4.041, 22.738], [8.833, 5.871, 18.468], [9.356, 7.542, 24.268], [4.112, 4.04, 24.266], [1.667, 7.542, 24.216], [9.169, 7.103, 14.439], [0.48, 3.982, 20.578], [8.204, 9.289, 23.836], [1.701, 5.793, 22.26], [9.674, 2.291, 22.447], [4.42, 9.291, 22.448], [8.317, 0.634, 20.323], [8.206, 2.29, 23.837], [9.155, 7.929, 18.193], [2.181, 7.747, 16.611], [4.107, 0.54, 24.268], [4.584, 0.699, 18.812], [6.914, 0.542, 24.201], [9.354, 0.54, 24.265], [7.29, 5.947, 20.013], [5.786, 0.634, 20.6], [6.917, 4.043, 24.214], [2.641, 8.079, 18.755], [5.537, 0.541, 22.736], [6.948, 2.298, 22.253], [1.81, 5.661, 20.124], [-0.824, 5.792, 22.452], [9.358, 4.039, 24.267], [8.277, 7.741, 20.086], [0.291, 0.541, 22.743], [8.206, 5.788, 23.839], [8.056, 9.652, 18.348], [0.099, 7.355, 16.829], [5.54, 7.541, 22.735], [8.286, 4.179, 20.308], [5.516, 5.657, 16.131], [8.473, 2.457, 18.518], [6.137, 7.176, 14.707], [1.699, 2.287, 22.261], [4.658, 7.487, 18.774], [4.421, 2.291, 22.448], [1.777, 2.135, 20.111], [3.751, 5.764, 19.442], [1.663, 5.9, 15.503], [0.515, 2.198, 18.544], [7.308, 9.844, 14.643], [5.762, 1.008, 12.006], [7.801, 3.923, 13.988], [9.757, 4.563, 13.97], [4.429, 5.084, 14.639], [5.712, 2.455, 18.796], [3.296, 2.404, 18.68], [7.501, 0.292, 12.846], [4.364, 3.891, 19.129], [7.649, 8.079, 14.79], [7.804, 2.055, 13.745], [9.748, 0.681, 16.591], [7.274, 4.742, 15.668], [2.991, 3.852, 20.499], [5.443, 9.336, 18.809], [4.488, 4.369, 17.412], [9.477, 0.666, 18.554], [0.072, 9.368, 18.712], [2.814, 5.812, 13.848], [2.774, 7.878, 14.544], [-0.303, 5.718, 15.663], [0.438, 2.065, 15.973], [2.369, 1.822, 16.101], [4.441, 0.465, 16.888]]}, "run_times": ["melt and quench of 2 cells with the learned potential PET-MAD, 64 runs (170 atoms): 2,104 to 5,144 s each on 4 vCPUs (AMD EPYC, Intel Xeon).", "r²SCAN relaxation, 128 runs (170 atoms): 124 to 938 s each on 16 vCPUs (AMD EPYC, Intel Xeon).", "HSE06 single point, 3 runs (170 atoms): 432 to 1,078 s each on 16 vCPUs (AMD EPYC, Intel Xeon)."]}